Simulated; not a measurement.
{"formula": "Ca2Ga2O5", "space_group": "Ima2", "property": "lattice thermal conductivity", "of": {"temperature_K": 600}, "method": {"name": "the phonons' Boltzmann equation with three-phonon, four-phonon and isotope scattering, and wave-like tunnelling between branches, on forces from r²SCAN", "program": "The DFT code, phono3py 4.13 and FourPhonon 1.3, with our own scripts for the force constants", "known_error": "In our tests near 300 K, some in PBEsol, crystals that were too anharmonic for this method or had imaginary modes came out at 0.3 to 4 times the measured value."}, "notes": ["The crystal is taken as perfectly ordered, and any mixing of its elements on one kind of site, as in a solid solution, would usually lower the conductivity, and greatly if their masses differ widely.", "Wavevectors q are in the reciprocal axes of the conventional cell.", "The remaining notes are on the crystal's structure and ground state.", "The gap in r²SCAN is typically 20 to 30% too narrow, by our tests."], "caution": "Some of these results are doubtful; see the notes after them.", "values": {"conductivity_W_per_m_K": null}, "structure": {"cell": {"a": 14.581, "b": 5.57, "c": 5.351}, "sites": [["Ca", "8c", 0.1071, 0.0276, 0], ["Ga", "4a", 0, 0, 0.4884], ["Ga", "4b", 0.25, 0.5706, 0.0354], ["O", "4b", 0.25, 0.6238, 0.3855], ["O", "8c", 0.0142, 0.7458, 0.2401], ["O", "8c", 0.1411, 0.0702, 0.4581]], "relaxed_in": "r²SCAN", "starting_structure": "a calculated one from the Materials Project"}, "ground_state": {"method": "r²SCAN", "program": "dft", "energy_above_hull_meV_per_atom": 9, "magnetic_order": "none"}, "notes_on_the_results": {"notes": ["The conductivity isn't settled, since at 600 K the calculated widths of its phonons are on average 8.3% of their frequencies, and we trust this perturbation theory only up to 8%. The fitted force constants give no imaginary phonon.", "The solution itself came to 2.33 W/(m K), as a mean over directions. That and the figures below may be far off, and count as no values. In our tests, crystals that were too anharmonic mostly came out at 0.4 to 0.9 times their measured conductivities, but CuI at 4 times. The force constants were fitted to the forces in 78 randomly displaced supercells, with Born charges found by perturbation theory with r²SCAN.", "By direction, the solution came to 2.41 W/(m K) along a, 2.28 along b and 2.31 along c.", "The heat capacity is 3.21 MJ/(m³ K). In displacements as large as classical thermal motion's, the cubic forces are 24% of the harmonic ones. The strongest bonds set that figure, which says little of a loosely held atom. Over all the modes, most of which carry little heat, the phonons' widths are on average 8.3% of their frequencies. Four-phonon collisions make 15% of the scattering of those that carry the heat.", "Half of the heat is carried by phonons below 65 cm⁻¹, and nine tenths below 351, in a spectrum that reaches 755. Half is carried by free paths of over 13 nm, in modes that hold 0.35% of the heat capacity. Half is carried by phonons that are faster than 3.7 km/s, and half by those that live longer than 2.8 ps. These medians follow whichever modes still carry the heat, so more scattering can raise them.", "By frequency, in steps of 100 cm⁻¹ from zero, the shares of the heat are 72, 11, 5, 3, 3 and 4%, with 3% above 600. By branch, counted from the lowest at each wavevector, the first 6 carry 20, 34, 21, 1, 1 and 1%, and the other 48 together 22%.", "These are the 8 modes with the largest shares of the heat on this mesh of 378 wavevectors, each with its number of equivalent wavevectors, its frequency, speed and lifetime, and their joint share: branch 2 at q = (1/3, 1/7, 1/9), ×8, 54 cm⁻¹, 3.9 km/s, 6.3 ps, 4.1%; branch 2 at q = (0, 0, 1/9), ×2, 27 cm⁻¹, 3.8 km/s, 23 ps, 3.7%; branch 2 at q = (1/3, 0, 0), ×2, 34 cm⁻¹, 4.3 km/s, 15 ps, 3.7%; branch 1 at q = (1/3, 0, 0), ×2, 31 cm⁻¹, 4.0 km/s, 16 ps, 3.5%; branch 3 at q = (0, 1/7, 0), ×2, 61 cm⁻¹, 6.5 km/s, 5.0 ps, 3.3%; branch 2 at q = (0, 1/7, 1/9), ×4, 45 cm⁻¹, 3.9 km/s, 8.5 ps, 3.1%; branch 2 at q = (0, 1/7, 0), ×2, 36 cm⁻¹, 4.1 km/s, 12 ps, 3.0%; branch 1 at q = (0, 1/7, 1/9), ×4, 44 cm⁻¹, 3.9 km/s, 7.1 ps, 2.6%. The modes nearest Γ also stand for the longer waves that the mesh misses, so their shares, and those of the lowest frequencies, depend on the mesh.", "It would be 11% higher without four-phonon scattering, the same with one isotope of each element, and the same by relaxation times, which treat every collision as resisting the flow. Tunnelling between modes gives 41% of it, or 0.95 W/(m K), which is left out of the shares of the heat above. Tunnelling isn't calculated again for any figure in grains, with one isotope or without four-phonon scattering. Our own correction for the longest sound waves, which phono3py's mesh samples poorly, gives 11% of the conductivity. In grains of 100 nm, whose walls scatter every phonon, it is 2.08 W/(m K), or 89% as much.", "At 600 K its phonons are strongly damped. Heat then also shifts their frequencies, which is left out, and can change the value by a third or more.", "A separate calculation of its harmonic spectrum, by frozen waves, found no imaginary mode at its own wavevectors."]}, "run_times": {"this_property": ["Drawing of randomly displaced supercells: 2 s on 4 vCPUs (AMD EPYC).", "r²SCAN single point, 74 runs: from 7 s (54 atoms, 2×2×2 k-mesh) to 45 s (90 atoms, 12 k-points) on 16 vCPUs, summing to 19 min.", "r²SCAN single point, 8 runs (4 k-points): from 19 s to 51 s (both of those: 72 atoms) on 4 vCPUs (AMD EPYC), summing to 5.0 min.", "r²SCAN DFPT permittivity and Born charges with their ground state (18 atoms, 48 k-points, 576-point k-mesh for the field's response in a reduced basis): 5.5 min on 16 vCPUs (Intel Xeon).", "phono3py and FourPhonon, phonon Boltzmann transport with three-phonon scattering and randomly sampled four-phonon processes, after a fit of force constants to given forces (18 atoms, 378 three-phonon q-points): 3.9 min on 16 vCPUs (Intel Xeon).", "Together these used 8.0 vCPU-hours."]}}